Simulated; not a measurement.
{"formula": "Mg2SiO4", "space_group": "P-3m1", "property": "point defect", "of": {"defect": "N on O's site", "site": ["O", "2d", "1/3", "2/3", 0.735]}, "method": {"name": "r²SCAN supercell at one k-point, searched from several starting structures in PBEsol, corrected for its size, and set against HSE06's band edges", "program": "VASP 6.6.1, with our DFT code for the band edges and the permittivity, and pydefect 0.10.1 for the correction", "known_error": "Twenty-four acceptors' levels were 0.26 eV from measured ones on average, and mostly too deep; formation energies were 0.5 eV off for Schottky and Frenkel pairs, nearly all in halides, and a like calculation of neutral oxygen vacancies was 0.8 eV off."}, "notes": ["Each charge's spin was chosen at a k-point that splits degenerate levels, and in PBEsol unless another came close there, so a higher one may be the true one. Only the nearest neighbours are listed, so longer bonds may be left out. HSE06 often makes so wide a gap too narrow, by a few tenths of an eV or, in the widest, by over 2 eV, so levels may lie further from one edge or both than is given, and one just inside the true gap may be missed. The edges' error also passes into the formation energies of charged states, and of those with a shallow or localised carrier.", "The remaining notes are on the crystal's structure and ground state.", "A real form can lie above another if it is made at high pressure or temperature. DFT can also misrank two forms, as r²SCAN puts rutile above anatase, and hcp Co above bcc.", "The gap in r²SCAN is typically 20 to 30% too narrow, by our tests."], "structure": {"cell": {"a": 5.939, "c": 4.777}, "sites": [["Mg", "1a", 0, 0, 0], ["Mg", "3f", 0.5, 0, 0.5], ["Si", "2d", "1/3", "2/3", 0.073], ["O", "2d", "1/3", "2/3", 0.735], ["O", "6i", 0.1884, 0.8116, 0.2232]], "relaxed_in": "r²SCAN", "starting_structure": "a calculated one from the Materials Project"}, "values": {"host_band_gap_eV": 6.67, "stable_charges": [1, 0, -1], "transition_levels": [{"charges": "+1/0", "above_valence_band_eV": 1.22, "below_conduction_band_eV": 5.45}, {"charges": "0/-1", "above_valence_band_eV": 2.77, "below_conduction_band_eV": 3.89}], "formation_energy_with_fermi_level_at_valence_band_top_eV": {"+1": null, "0": 2.85, "-1": 5.63}, "formation_energy_with_fermi_level_in_mid_gap_eV": 2.29, "growth_for_these_energies": {"favours_the_defect": "most", "chemical_potentials_from_elements_at_0_K_eV": {"N": -1.03, "O": -3.85}, "in_equilibrium_with": ["the phases into which the crystal would decompose, in its place", "N₂ gas at 1000 K and 1 bar", "solid Mg₁₄Si₅O₂₄", "solid MgSiO₃ from the Materials Project", "solid Si₃N₄ from the Materials Project"]}, "unpaired_electrons": {"+1": null, "0": 1, "-1": 0}, "capture_of_a_carrier": {"charge_before": 0, "captures": "electron", "zero_phonon_line_eV": 3.89, "relaxation_energy_eV": null, "mean_phonon_energy_meV": null, "huang_rhys_factor": null, "classical_barrier_to_nonradiative_capture_eV": null, "emission_peak_if_radiative_eV": null, "emission_width_at_300_K_eV": null}}, "ground_state": {"method": "r²SCAN", "program": "our DFT code", "energy_above_hull_meV_per_atom": 66, "magnetic_order": "none"}, "notes_on_the_results": {"notes": ["Charges from +1 to −1 were calculated, in a supercell of 84 atoms whose images lie 9.6 Å apart. There, at one mean-value k-point, away from Γ, VASP relaxed ten defect structures with PBEsol, and then, with r²SCAN, the best at each charge that the defect held. A relaxation stops, often at its first step in the second functional, once it is predicted to gain under 4 meV more in the first or 8 meV in the second, and that gain is counted. One that runs out of steps may have up to 50 meV left. The size correction (after Kumagai and Oba) uses a static permittivity of 6.7 to 7.9 by axis. Of two sites it is on the one that is lowest at a charge of −1, by 0.17 eV in PBEsol. Its other charges were started only there, and on another site its levels may differ.", "Aligned by the mean electrostatic potential, HSE06's valence-band top lies 0.87 eV below r²SCAN's, and its conduction-band bottom 0.18 eV above r²SCAN's, whose gap is 5.62 eV with the supercell's settings. Unless it is said below, a deep level stays put while those edges move, so its depth changes by that edge's shift.", "At a charge of −1, it has 1 Si at 1.61 Å and 3 Mg at 1.99 Å, where O had 1 Si at 1.61 Å and 3 Mg at 2.05 Å. At a charge of 0, with one unpaired electron and 72% of the atoms' spin on one N, it has 1 Si at 1.67 Å and 3 Mg at 2.04 to 2.11 Å, where O had 1 Si at 1.61 Å and 3 Mg at 2.05 Å. At a charge of +1, with two unpaired electrons and 67% of the atoms' spin on one N, it has 1 Si at 1.73 Å and 3 Mg at 2.21 Å, where O had 1 Si at 1.61 Å and 3 Mg at 2.05 Å.", "Lower forms of this crystal don't count as competing phases. So where a listed phase is only such a form with defects in it, as judged by its atoms' distances to their neighbours, its energy is raised by this crystal's height above that form. These energies put the crystal 38 meV per atom above its competing phases of other formulas, so it is taken as level with them, which narrows the chemical potentials' range or fixes them.", "At a charge of 0 the defect can capture an electron from the conduction-band bottom, which frees 3.89 eV. The energy that the atoms then give to phonons is too sensitive to the small forces that were left on the initial structure, so it isn't given, and nor is what follows from it. Any error in HSE06's gap passes into these energies.", "N₂ and O₂ are taken as no richer than at 1000 K and 1 bar, and all else is at 0 K. With the Fermi level less than 1.04 eV below the conduction-band bottom its energy is below zero, so it would form until it had pushed the Fermi level back.", "With two or more holes, this defect may have a lower structure than the search found, since the atoms around it can then bond or move in more ways than were tried. So the values that this is likeliest to change aren't given, and the others are for the structures that were found.", "The remaining notes are on the crystal's structure and ground state.", "The crystal lies 66 meV per atom above another structure of this formula, a measured one (COD 9014297) in space group Pnma."]}, "run_times": {"this_property": ["Our DFT code, r²SCAN single point (14 atoms, 80 k-points): 6 s on 4 vCPUs (AMD EPYC).", "Our DFT code, HSE06 single point (14 atoms, 48 k-points): 13 s on 16 vCPUs (AMD EPYC).", "Our DFT code, r²SCAN single point with band energies (14 atoms, 150 k-points, bands at 4 k-points): 9 s on 4 vCPUs (AMD EPYC).", "Our DFT code, r²SCAN DFPT Γ-point phonons, permittivity and Born charges with their ground state (14 atoms, 80 k-points, further k-points of its own for the field's response): 19 s on 16 vCPUs (AMD EPYC).", "pydefect, finite-size charge corrections, 12 runs: 2 to 4 s each on 4 vCPUs, summing to 35 s.", "Its runs, timed or not, include those on the perfect crystal, and any on an element, but not those behind its hull of competing phases."]}}